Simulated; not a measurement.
{"formula": "Rb2SrBr4", "space_group": "Pbam", "property": "effective masses", "method": {"name": "r²SCAN+rVV10 without spin–orbit coupling or phonons, as the bare bands' conductivity masses, averaged over each edge's carriers at 300 K", "program": "The DFT code and BoltzTraP2 26.3.1", "known_error": "In our tests against HSE06 with spin–orbit coupling, r²SCAN's mean masses were 8% off for the electrons of 12 semiconductors and 13% off for the holes of nine, which were mostly too light."}, "notes": ["A carrier's mass is the harmonic mean over directions.", "The distance to the next band is the least at one k-point, among the states within 0.1 eV of the edge.", "The remaining notes are on the crystal's structure and ground state.", "The gap of a halide in r²SCAN+rVV10 is typically 25 to 35% too narrow, by our tests."], "values": {"electron_mass_mₑ": 0.41, "electron_masses_by_direction_mₑ": {"along c": 0.38, "along a": 0.42, "along b": 0.45}, "electron_density_of_states_mass_mₑ": 0.41, "effective_density_of_conduction_states_at_300_K_per_cm3": 6.5e+18, "conduction_bottom_at": "Γ", "distance_to_the_next_conduction_band_eV": 0.63, "hole_mass_mₑ": 2.6, "hole_masses_by_direction_mₑ": {"along b": 1.8, "along c": 2.6, "along a": 4.7}, "hole_density_of_states_mass_mₑ": 2.5, "effective_density_of_valence_states_at_300_K_per_cm3": 1e+20, "valence_top_at": "Γ", "distance_to_the_next_valence_band_eV": 0.04}, "structure": {"cell": {"a": 8.459, "b": 13.444, "c": 4.723}, "sites": [["Rb", "4g", 0.0806, 0.3194, 0], ["Sr", "2b", 0, 0, 0.5], ["Br", "4g", 0.2225, 0.052, 0], ["Br", "4h", 0.138, 0.7951, 0.5]], "relaxed_in": "r²SCAN+rVV10", "starting_structure": "a calculated one from the Alexandria database"}, "ground_state": {"method": "r²SCAN+rVV10", "program": "dft", "energy_above_hull_meV_per_atom": 12, "magnetic_order": "none"}, "run_times": {"this_property": ["r²SCAN+rVV10 single point with band energies, 6 runs (14 atoms, 24 k-points): from 7 s (bands at 29 k-points) to 28 s (bands at 320 k-points) on 16 vCPUs (Intel Xeon), summing to 1.7 min.", "BoltzTraP2, band interpolation and Boltzmann transport (14 atoms, 12 bands, 406 irreducible k-points): 12 s on 4 vCPUs (AMD EPYC).", "Together these used 28 vCPU-minutes."]}}